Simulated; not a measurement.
{"formula": "Ba4BiOTe", "space_group": "Cmcm", "property": "orbital make-up of the electronic states", "method": {"name": "r²SCAN+rVV10, with Löwdin's projections of the states", "program": "our DFT code", "known_error": "In our tests on 61 crystals, our DFT code and VASP agreed within 0.05 eV on a centre and 1 point on a share nine times in ten, but another choice of orbitals often changes a share by 10 to 60% of itself, and typically moves a centre by 0.1 eV, or by 0.3 for an early metal's d and 0.7 for a metal's p."}, "notes": ["Our DFT code projects the states on free atoms' orbitals, made orthogonal by Löwdin's method, and our own script averages over energy, so counts and shares are approximate.", "A shell's centre is the mean energy of the middle 80% of its filled states, over all its element's atoms, and its marks are the means around their 10% and 90% points. Its count includes its share of the bonds, so a formally empty shell has one too.", "What a shell has below the lowest energy that is counted, as in the 2s bands of N, O and F, is left out, so its count can be short.", "Energies are from the Fermi level, and states are counted down to −12 eV, or −17 for Ba 5p, Bi 6s and Te 5s. A shell may have gaps between its marks, so its centre is a mean and needn't be a level. Weight in a distant band can pull a mark far out, and the centre too.", "Densities of states are of both spins, and are converged to about 5%, except beside narrow peaks and in dips. Those at the Fermi level are averaged over about 0.1 eV, so beside a steep edge they take in its tail.", "The rest of the states lies in shells that aren't named, such as most elements' outer s, or in no orbital, as between the atoms. Most metals' empty p shells aren't projected on, so their neighbours' counts and shares take in part of that weight.", "The empty d shell of Ba is projected on for the shares, and not for the counts.", "The d shell of Ba is wide enough to take in part of the neighbours' states, so its weight at the Fermi level can be too high.", "These states are calculated without spin–orbit coupling, which would split Ba 5p, Bi 6p and Te 5p."], "values": {"filled_shells": {"Ba 5p": {"electrons_per_atom": 5.9, "centre_eV": -14.87, "lower_mark_eV": -15.4, "upper_mark_eV": -14.1}, "Bi 6s": {"electrons_per_atom": 1.8, "centre_eV": -10.89, "lower_mark_eV": -11.4, "upper_mark_eV": -10.8}, "Bi 6p": {"electrons_per_atom": 4.8, "centre_eV": -2.43, "lower_mark_eV": -2.9, "upper_mark_eV": -2.0}, "O 2p": {"electrons_per_atom": 5.3, "centre_eV": -4.28, "lower_mark_eV": -4.9, "upper_mark_eV": -3.5}, "Te 5s": {"electrons_per_atom": 1.9, "centre_eV": -12.13, "lower_mark_eV": -12.8, "upper_mark_eV": -12.0}, "Te 5p": {"electrons_per_atom": 5.3, "centre_eV": -3.87, "lower_mark_eV": -4.4, "upper_mark_eV": -3.4}}, "states_at_the_fermi_level_per_eV_per_atom": 0.68, "mean_states_per_eV_per_atom_in_ranges_from_the_fermi_level": {"−1.5 to 0 eV": 0.096, "−0.3 to 0 eV": 0.38, "0 to 0.3 eV": 1.11, "0 to 1.5 eV": 0.93}, "shares_at_the_fermi_level_percent": {"Ba 5d": 87, "Bi 6p": 2, "O 2p": 1, "Te 5p": 1, "the rest": 8}, "states_at_the_fermi_level_per_eV_per_atom_of_its_element": {"Ba 5d": 1.03, "Bi 6s": 0.014, "Bi 6p": 0.11, "O 2p": 0.066, "Te 5s": 0.012, "Te 5p": 0.053}}, "structure": {"cell": {"a": 7.333, "b": 19.027, "c": 7.269}, "sites": [["Ba", "4c", 0, 0.0682, 0.25], ["Ba", "4c", 0, 0.4154, 0.25], ["Ba", "8d", 0.25, 0.25, 0], ["Bi", "4c", 0, 0.8875, 0.25], ["O", "4c", 0, 0.2795, 0.25], ["Te", "4c", 0, 0.6125, 0.25]], "relaxed_in": "r²SCAN+rVV10", "starting_structure": "a calculated one from the Alexandria database"}, "ground_state": {"method": "r²SCAN+rVV10", "program": "our DFT code", "energy_above_hull_meV_per_atom": 70, "magnetic_order": "none"}, "notes_on_the_results": {"notes": ["Within 1.5 eV of the Fermi level the density of states, per eV and atom and averaged over about 0.1 eV, is highest (1.21) at +0.25 eV. Unaveraged, it is under 0.002, as in a gap or a very light band, from about −1.63 to −0.68 eV."]}, "run_times": {"this_property": ["Our DFT code, r²SCAN+rVV10 single point with density of states, 2 runs (14 atoms, 5×5×5 k-mesh, 900-point k-mesh for the density of states): 52 to 57 s each on 16 vCPUs (AMD EPYC).", "Of these, the runs added for the analysis of the shells (methods run: r²SCAN+rVV10) used 14 vCPU-minutes.", "Of these, the runs added for the analysis of the Fermi level (methods run: r²SCAN+rVV10) used 15 vCPU-minutes.", "A calculation may also rest on runs that weren't added for it."]}}